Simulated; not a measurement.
{"formula": "Mg(ClO3)2·2H2O", "space_group": "P2_1/c", "property": "effective masses", "method": {"name": "r²SCAN+rVV10 without spin–orbit coupling or phonons, as the bare bands' conductivity masses, averaged over each edge's carriers at 300 K", "program": "The DFT code and BoltzTraP2 26.3.1", "known_error": "We have no test on bands as narrow as its holes', whose masses depend strongly on the functional, and whose real carriers often hop as small polarons, while in our tests the electrons' masses of 12 semiconductors were 8% off HSE06's."}, "notes": ["The layers lie in the bc plane.", "A carrier's mass is the harmonic mean over directions.", "The distance to the next band is the least at one k-point, among the states within 0.1 eV of the edge.", "Coordinates of k are in the reciprocal axes of the conventional cell.", "The remaining notes are on the crystal's structure and ground state.", "The gap in r²SCAN+rVV10 is typically 20 to 30% too narrow, by our tests."], "values": {"electron_mass_mₑ": 2.6, "electron_masses_by_direction_mₑ": {"along b": 2.2, "along a": 2.2, "normal to the ab plane": 3.9}, "electron_mass_within_layers_mₑ": 2.8, "electron_density_of_states_mass_mₑ": 4.1, "effective_density_of_conduction_states_at_300_K_per_cm3": 2.1e+20, "conduction_bottom_at": "near k = (0.5, 0.39, 0)", "distance_to_the_next_conduction_band_eV": 0.0, "hole_mass_mₑ": 3.8, "hole_masses_by_direction_mₑ": {"at 17° from a": 2.8, "along b": 4.1, "at 17° from the normal to the ab plane": 5.0}, "hole_mass_within_layers_mₑ": 4.2, "hole_density_of_states_mass_mₑ": 3.5, "effective_density_of_valence_states_at_300_K_per_cm3": 1.7e+20, "valence_top_at": "zone-boundary point k = (0.5, 0, 0)", "distance_to_the_next_valence_band_eV": 0.0}, "structure": {"cell": {"a": 6.223, "b": 5.328, "c": 9.78, "beta": 97.26}, "sites": [["Mg", "2a", 0, 0, 0], ["H", "4e", 0.2686, 0.1455, 0.4174], ["H", "4e", 0.3868, 0.2381, 0.0507], ["Cl", "4e", 0.2444, 0.6683, 0.2579], ["O", "4e", 0.0351, 0.6971, 0.3188], ["O", "4e", 0.1978, 0.7602, 0.6099], ["O", "4e", 0.269, 0.2078, 0.9767], ["O", "4e", 0.3939, 0.6384, 0.827]], "relaxed_in": "r²SCAN+rVV10", "starting_structure": "a calculated one from the Materials Project"}, "ground_state": {"method": "r²SCAN+rVV10", "program": "dft", "energy_above_hull_meV_per_atom": 57, "magnetic_order": "none"}, "run_times": {"this_property": ["r²SCAN+rVV10 single point with band energies, 7 runs (30 atoms, 36 k-points): from 7 s (bands at 1 k-point) to 32 s (bands at 259 k-points) on 16 vCPUs (AMD EPYC), summing to 2.3 min.", "BoltzTraP2, band interpolation and Boltzmann transport (30 atoms, 9 bands, 702 irreducible k-points): 35 s on 4 vCPUs (AMD EPYC).", "Together these used 40 vCPU-minutes."]}}